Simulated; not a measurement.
{"formula": "BiAmO2Cl2", "space_group": "P4mm", "property": "magnetic ground state among collinear orders", "method": {"name": "r²SCAN", "program": "dft", "known_error": "On compounds of Ce, Yb and the actinides in our tests, it told rightly whether a magnet has a net moment or is an antiferromagnet in 29 of 41, and gave moments to 30 of 43 that have no magnetic order."}, "notes": ["The moments are spins alone, and a site's is that within a sphere whose radius is about 0.4 of its atom's shortest bond.", "The values with spin–orbit coupling rest on a further run, with no atom moved and the spins started along c. All the others leave it out.", "Nearly all the compounds of Am from which the hull is built are copies of like elements' compounds, so a missing competing phase is likelier than usual.", "A partly filled 5f shell has several states in r²SCAN, and a calculation can end in one that is up to 0.1 eV per atom above the lowest, with another gap and another ranking of the magnetic orders. In our tests against measurement, r²SCAN bound trivalent americium too weakly, by about 0.8 eV for each Am atom, and tetravalent by 0.4. So it can make americium divalent where it really isn't.", "The moments on americium are the spins alone, without the orbital moment. In trivalent americium, the usual kind, the orbital moment cancels the spin, so americium may really have no moment.", "r²SCAN puts the filled 5f levels of americium too high and the empty ones too low, so the real gap may be much wider than r²SCAN's, as it was by 1.5 to 2 eV in our tests of three dioxides.", "With spin–orbit coupling a gap in r²SCAN is usually too narrow, so it needn't be nearer the real one than the gap without."], "caution": "Some of these results are doubtful; see the notes after them.", "values": {"magnetic_order": "ferromagnetic", "kind_of_order_is_decided_in_this_method": false, "net_moment_μB_per_formula_unit": 6.0, "magnetisation_T": 0.63, "site_moments_μB": {"Am": 5.47}, "with_spin_orbit": {"sizes_of_spin_moments_μB": {"Am": 5.29}, "net_spin_moment_μB_per_formula_unit": 5.84}, "without_it_on_the_same_k_points": {"sizes_of_spin_moments_μB": {"Am": 5.47}, "net_spin_moment_μB_per_formula_unit": 6.0}}, "structure": {"cell": {"a": 3.937, "c": 7.157}, "sites": [["Bi", "1a", 0, 0, 0], ["Am", "1b", 0.5, 0.5, 0.3479], ["O", "2c", 0.5, 0, 0.1644], ["Cl", "1a", 0, 0, 0.5098], ["Cl", "1b", 0.5, 0.5, 0.7858]], "relaxed_in": "r²SCAN", "starting_structure": "a guess, made by putting other elements into another crystal's structure, with its cell estimated from like compounds, by learned potentials and a fit to DFT's volumes"}, "ground_state": {"method": "r²SCAN", "program": "dft", "energy_above_hull_meV_per_atom": 0}, "notes_on_the_results": {"notes": ["By their coarse meshes of k-points, the list's energies can be several meV off.", "The magnetic order is undecided, since the lowest states are too close to rank with confidence. One of them has opposed spins and no net moment, and the values are for another.", "This is the lowest state found from seven collinear starts. The list's distances and energies, per Am, are from rougher runs with fewer k-points, on the structure relaxed from parallel spins. With the full k-points, and relaxed only where that promised a gain, the best other state lies within 0.1 meV per Am of it. In the rougher runs, an opposed order at +2.8 meV per Am has a gap in r²SCAN that is 0.16 eV wider than parallel spins'. The list leaves out further states, from +5.6 up."]}}